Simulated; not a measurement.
{"film": "amorphous In–Ga–Zn oxide (In:Ga:Zn = 2:1:3)", "defect": "one added H", "method": "Plane-wave PAW DFT in VASP 6.6.1, with the potentials In_d, Ga_d_GW, Zn, O and H, at 450 eV, in a periodic amorphous cell of about 72 metal atoms, made self-consistent at the one k-point (¼, ¼, ¼). Each run begins with a rough one in PBEsol, which in a charged cell gives a BRMIX warning, as it starts from neutral atoms. Every run is a single point at a structure that r²SCAN relaxed in our DFT code, in a cell that a learned potential had quenched. A defect's structure is a minimum from a search about one site. It needn't be the lowest there, nor its charge the stable one. The cell has one defect for about 100 O, and a uniform background cancels any charge. Its O are matched to the perfect film's by the least movement, which also names any vacant site, and a distance from the defect is from the nearest of that site and its H. r²SCAN and LAK are meta-GGAs, and HSE06 is a screened hybrid. A quadrupole coupling, as NMR sees it, is C_Q = eQV_zz/h, where V_zz is the largest principal value in size of the electric field gradient at the nucleus, with the atoms at rest and no spin. η is that tensor's asymmetry, from 0 to 1, and near 1 the sign of C_Q means little. Q is 2.85783 for ²H, −25.58 for ¹⁷O, 772 for ¹¹⁵In, 107 for ⁷¹Ga and 122 for ⁶⁷Zn, in mb (Pyykkö, Mol. Phys. 116, 1328, 2018), the last good to 8%. The cores are frozen, so their polarisation is left out. The atoms described are any H, any hydroxyl's O, the nearest metal to any H on metal and, where electrons are trapped, the nearby metal or pair of metals whose spheres gain most s electrons in r²SCAN. Beside an H, those must also match the metals that hold the electrons in our DFT code. If that leaves no O or no metal, the most changed one is added, which is that within 4 Å whose 1s level the defect moves most, up or down. In, Ga and Zn count as bonded to O within 2.65, 2.35 and 2.5 Å, and to H within 2.45, 2.2 and 2.25, and H to O within 1.3.", "film's_making": "The film is modelled by 7 cubic, periodic and stoichiometric cells of 162 atoms, with no surface and no hydrogen of their own. A learned potential cooled each from a melt, at 10 K/ps from 1,900 to 700 K, at no pressure. 3 more of this film's cells were dropped for beginning to crystallise. r²SCAN relaxed the cells to zero pressure, though a cube keeps a shear stress of about 1 GPa, and aged them: it put a vacancy (neutral, and +2) or a proton at each O, or a hydride beside each metal atom, relaxed, undid that and relaxed again, and kept any form that was over 0.04 eV lower with no O–O or metal–metal bond. A wider search can still find lower ones. A sputtered or ALD film isn't made so, and its structure may differ.", "known_errors": "Against PySCF's r²SCAN with all electrons in 11 small molecules, the gradients at In, Ga and Zn were on average 10 to 12% too small with the usual potentials, and 2 to 4% with semicore ones, which free the next s and p shells. With either they were about 4% too small at O, and 3% too large at H. In four cells of amorphous InGaZnO₄, semicore potentials raised In's by 10%, Ga's by 9% and Zn's by 4%. No value here is corrected for that. In five defects' cells with the usual potentials, a cutoff of 600 eV or four k-points moved an element's in r²SCAN by under 1% on average. No larger cell was tried, and no second code has repeated a film.", "lab_check": "Against seven measured couplings of Zn, Ga and O in crystalline oxides and hydroxides, r²SCAN's median miss was 20%, which misses our bar of 15%, LAK's 20% and HSE06's 18%. r²SCAN's were 20 to 26% too small at three Ga, 43% at the one Zn, and up to 17% too large at three O. With semicore potentials, which we tried afterwards, its median miss was 18%. We found none at In or H, or in a film.", "series": "Quadrupole couplings: added H atoms in amorphous In–Ga–Zn oxide (In:Ga:Zn = 2:1:3)", "cell": {"name": "cell 1, site 117", "atoms_with_no_defect": "In24 Ga12 Zn36 O90", "side_Å": 12.56, "film's_density_g/cm³": 6.06}, "charge": "+1", "hydrogen_is": "a hydroxyl", "atoms_within_4_Å_of_the_defect_or_described_below,_by_their_numbers_in_this_cell,_xyz_in_Å": "H 162: 0.00 0.00 0.00; O 119: 0.40 0.88 0.20; O 106: -1.46 -0.55 -1.06; In 18: -1.22 1.52 -1.29; O 78: -0.66 -1.10 1.98; Zn 58: 2.40 0.44 0.48; In 1: 0.00 0.90 2.40; O 116: 2.19 -1.79 0.29; Zn 55: -2.97 -0.64 0.16; In 13: 0.58 -2.70 1.45; In 7: -0.92 -2.11 -2.29; O 117: 0.09 1.50 -2.94; O 84: -0.79 -3.20 -0.45; O 125: -3.07 1.33 0.06; O 132: 2.19 0.44 2.52; O 154: 3.09 0.75 -1.39; Zn 48: 1.85 1.84 -2.31; O 115: 0.91 -1.50 -3.04; Zn 62: 2.09 -2.30 -1.68; O 139: -1.99 1.64 2.61; O 91: -0.70 3.55 -0.98; O 99: 0.67 2.94 2.36; Zn 46: 0.40 3.80 0.72", "nuclei": [{"nucleus": "²H of atom 162", "is": "a hydroxyl's H", "neighbours_(and_how_many_O_each_metal_has)": "nearest O at 0.986 and 1.88 Å; its O has Zn at 2.07 Å (5 O), In at 2.23 Å (6 O), In at 2.30 Å (6 O)", "C_Q_MHz": {"r²SCAN": 0.234, "LAK": 0.232, "HSE06": 0.236}, "η": {"r²SCAN": 0.05, "LAK": 0.05, "HSE06": 0.05}}, {"nucleus": "¹⁷O of atom 119", "is": "a hydroxyl's O", "neighbours_(and_how_many_O_each_metal_has)": "Zn at 2.07 Å (5 O), In at 2.23 Å (6 O), In at 2.30 Å (6 O); H at 0.986 Å", "from_the_defect_Å": 0.99, "in_the_perfect_film": "Zn at 2.01 Å (4 O), Zn at 2.09 Å (5 O), In at 2.16 Å (6 O), In at 2.30 Å (6 O)", "moved_from_there_Å": 0.79, "in_the_perfect_film_in_r²SCAN": {"C_Q_MHz": -1.89, "η": 0.48}, "C_Q_MHz": {"r²SCAN": -4.67, "LAK": -5.03, "HSE06": -4.66}, "η": {"r²SCAN": 0.39, "LAK": 0.33, "HSE06": 0.4}}, {"nucleus": "¹¹⁵In of atom 18", "is": "the most changed metal within 4 Å", "neighbours": "O at 2.09, 2.10, 2.12, 2.19, 2.30 and 2.30 Å; nearest metal Zn at 3.03 Å", "from_the_defect_Å": 2.33, "in_the_perfect_film": "O at 2.06, 2.12, 2.16, 2.17, 2.27 and 2.34 Å; nearest metal Zn at 3.05 Å", "moved_from_there_Å": 0.1, "in_the_perfect_film_in_r²SCAN": {"C_Q_MHz": -155, "η": 0.45}, "C_Q_MHz": {"r²SCAN": -171, "LAK": -171, "HSE06": -182}, "η": {"r²SCAN": 0.57, "LAK": 0.59, "HSE06": 0.58}}], "other_atoms_within_4_Å": {"columns": "the atom (and its neighbours), its distance from the defect in Å, C_Q in MHz in the perfect film in r²SCAN, the same here in r²SCAN, LAK and HSE06, and η here in r²SCAN", "rows": ["O 106 (In2Zn) 1.88 5.13 4.06 3.76 4.27 0.42", "O 78 (In2Zn) 2.36 4.67 4.62 4.34 4.87 0.45", "Zn 58 (5 O) 2.49 -20.2 -17.1 -17.7 -17.7 0.73", "In 1 (6 O) 2.56 116 -76 -78 -84 0.78", "O 116 (In2Zn2) 2.85 -2.81 -2.39 -2.23 -2.62 0.48", "Zn 55 (4 O) 3.04 24.0 22.1 22.5 22.9 0.95", "In 13 (6 O) 3.12 -134 -188 -186 -198 0.55", "In 7 (5 O) 3.25 -194 -165 -163 -175 0.59", "O 117 (In2Zn) 3.30 3.84 3.66 3.35 3.91 0.71", "O 84 (In2Zn2) 3.32 -1.95 -1.92 -1.86 -2.08 0.77", "O 125 (InZn3) 3.35 -2.39 -2.27 -2.14 -2.37 0.89", "O 132 (InZn3) 3.36 -2.70 1.82 1.79 1.84 0.84", "O 154 (InGaZn2) 3.47 -1.37 -1.01 -1.00 -0.98 0.56", "Zn 48 (4 O) 3.49 33.8 34.1 34.6 34.8 0.80", "O 115 (In2Zn) 3.51 4.97 4.83 4.50 5.12 0.48", "Zn 62 (4 O) 3.53 -10.5 9.1 9.4 9.5 0.90", "O 139 (In2Ga) 3.67 5.55 5.43 5.18 5.65 0.49", "O 91 (In2Zn2, was In3Zn) 3.75 2.00 2.86 2.72 2.99 0.15", "O 99 (InZn2, was InZn3) 3.83 3.00 4.08 3.94 4.19 0.21", "Zn 46 (4 O) 3.89 21.3 -23.8 -24.1 -25.2 0.67"]}, "run_times": ["r²SCAN ground state, with core levels and field gradients, in VASP, 2 runs (162 to 163 atoms): 579 to 709 s each on 16 vCPUs (AMD EPYC, Intel Xeon).", "LAK ground state, with core levels and field gradients, in VASP (163 atoms): 675 s on 16 vCPUs (AMD EPYC).", "HSE06 ground state, with core levels and field gradients, in VASP (163 atoms): 3,706 s on 16 vCPUs (Intel Xeon)."]}